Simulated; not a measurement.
{"formula": "Ca2(OH)2IBr", "space_group": "Cm", "property": "effective masses", "method": {"name": "r²SCAN without spin–orbit coupling or phonons, as the bare bands' conductivity masses, averaged over each edge's carriers at 300 K", "program": "The DFT code and BoltzTraP2 26.3.1", "known_error": "In our tests against HSE06 with spin–orbit coupling, r²SCAN's mean masses were 8% off for the electrons of 12 semiconductors and 13% off for the holes of nine, which were mostly too light."}, "notes": ["The layers lie in the bc plane.", "A carrier's mass is the harmonic mean over directions.", "The distance to the next band is the least at one k-point, among the states within 0.1 eV of the edge.", "Spin–orbit coupling on its heavy atoms can change the masses markedly.", "Values are capped at 50 mₑ. A heavier mass is only rough, and the interpolation's noise can make it far too light.", "The remaining notes are on the crystal's structure and ground state.", "The gap in r²SCAN is typically 20 to 30% too narrow, by our tests.", "With spin–orbit coupling a gap in r²SCAN is usually too narrow, so it needn't be nearer the real one than the gap without."], "caution": "The crystal's structure or ground state is in some doubt; see the notes after the results.", "values": {"electron_mass_mₑ": 0.37, "electron_masses_by_direction_mₑ": {"at 12° from the normal to the bc plane": 0.36, "along b": 0.37, "at 12° from c": 0.38}, "electron_mass_within_layers_mₑ": 0.38, "electron_density_of_states_mass_mₑ": 0.36, "effective_density_of_conduction_states_at_300_K_per_cm3": 5.5e+18, "conduction_bottom_at": "Γ", "distance_to_the_next_conduction_band_eV": 1.33, "hole_mass_mₑ": 1.0, "hole_masses_by_direction_mₑ": {"along b": 0.34, "at 10° from [10−1]": "over 50", "at 22° from [101]": "over 50"}, "hole_mass_within_layers_mₑ": 0.67, "hole_density_of_states_mass_mₑ": 5.3, "effective_density_of_valence_states_at_300_K_per_cm3": 3e+20, "valence_top_at": "Γ", "distance_to_the_next_valence_band_eV": 0.65}, "structure": {"cell": {"a": 12.087, "b": 4.051, "c": 6.929, "beta": 108.93}, "sites": [["Ca", "2a", 0, 0, 0], ["Ca", "2a", 0.441, 0, 0.5583], ["O", "2a", 0.5535, 0, 0.8974], ["O", "2a", 0.8806, 0, 0.657], ["H", "2a", 0.6372, 0, 0.9256], ["H", "2a", 0.7972, 0, 0.6321], ["I", "2a", 0.309, 0, 0.081], ["Br", "2a", 0.1039, 0, 0.4568]], "relaxed_in": "r²SCAN", "starting_structure": "a calculated one from the Open Quantum Materials Database"}, "ground_state": {"method": "r²SCAN", "program": "dft", "energy_above_hull_meV_per_atom": 6, "magnetic_order": "none"}, "notes_on_the_results": {"notes": ["Holes, whose edge lies at Γ: 0.34 mₑ along b, 58 at 10° from [10−1] and 100 at 22° from [101], with a harmonic mean of 1.01. Within the layers the mass runs from 0.34 mₑ along b to 68 along c, with a harmonic mean of 0.67. Their density-of-states mass, with all bands and valleys, is 5.27 mₑ. At the edge's own wavevector, the next band lies 0.76 eV lower. Among the states within 0.1 eV of the edge, that vertical distance falls to about 0.65 eV.", "The remaining notes are on the crystal's structure and ground state.", "The crystal's relaxation moved far from the starting structure."]}, "run_times": {"this_property": ["r²SCAN single point with band energies (8 atoms, 72 k-points, bands at 86 k-points): 28 s on 4 vCPUs (Intel Xeon).", "r²SCAN single point with band energies, 4 runs (8 atoms, 72 k-points): from 4 s (bands at 237 k-points) to 7 s (bands at 320 k-points) on 16 vCPUs (AMD EPYC), summing to 22 s.", "BoltzTraP2, band interpolation and Boltzmann transport (8 atoms, 2 bands, 555 irreducible k-points): 5 s on 4 vCPUs (AMD EPYC).", "Together these used 8.1 vCPU-minutes."]}}